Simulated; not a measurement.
{"formula": "Sc2CuZn", "space_group": "P4/mmm", "property": "optical response and colour of a metal", "method": {"name": "r²SCAN", "program": "dft", "known_error": "In our tests on 21 metals, its reflectance near 633 nm missed the measured one by 4 percentage points in the median, but by 19 to 28 in copper, TiN and AuAl₂, and in an earlier test by 38 in VN."}, "notes": ["The spectrum is that of independent particles, without local fields or spin–orbit coupling. The free electrons' damping isn't calculated, but taken as 0.1 eV. The transitions between bands are smeared by 0.1 eV, and their lifetimes, which would smooth peaks and dips, are left out.", "A reflectance is a flat surface's at normal incidence, and the colour is that of its mirror reflection in daylight. They and ε are means over polarisations. The film is free-standing and has that mean ε, and the sunlight is AM1.5G. The sphere is far smaller than the wavelength, and a value for a range is a mean over photon energy.", "r²SCAN puts the filled d bands of Cu too high, so any transitions from them begin too low, in a true metal by some tenths of an eV.", "The lowest plasmon is taken as the first energy at which ε₁ rises through zero with an ε₂ under 2, or under 5 if that zero is sharp. The strongest peak of energy loss can lie far higher. Over 8 eV ε₁ often grazes zero, so the plasmon can be many eV wide, and another zero could have counted. Its energy hasn't been tested against measurement."], "structure": {"cell": {"a": 4.642, "c": 3.289}, "sites": [["Sc", "2e", 0, 0.5, 0.5], ["Cu", "1a", 0, 0, 0], ["Zn", "1c", 0.5, 0.5, 0]], "relaxed_in": "r²SCAN", "starting_structure": "a guess, made by putting other elements into a known structure and scaling its cell"}, "values": {"unscreened_plasma_energy_of_free_electrons_eV": 4.67, "least_unscreened_plasma_energy_over_polarisations_eV": 4.53, "polarisation_of_plasmon_and_onset": "none, as they are those of the mean ε", "lowest_plasmon_eV": 13.13, "interband_onset_eV": null, "reflectance_percent": {"450 nm": 41, "550 nm": 40, "633 nm": 44, "650 nm": 45}, "permittivity_at_633_nm": {"ε1": -0.33, "ε2": 11}, "interband_ε2": {"0.5 eV": 43, "0.75 eV": 14, "1 eV": 8.7, "1.25 eV": 10, "1.5 eV": 11, "2 eV": 10, "3 eV": 9.7, "5 eV": 8.4}, "plasmonic_quality_−ε1/ε2_at_633_nm": 0.03, "colour_CIELAB": {"L*": 70, "a*": 3, "b*": 0, "C*": 3}, "sunlight_absorbed_by_an_opaque_piece_percent": 46, "daylight_through_a_10_nm_film_percent": 40, "width_of_hyperbolic_range_eV": 0.0, "absorption_of_a_small_sphere_in_water_um2_per_um3": {"400 to 700 nm": 21, "700 to 1350 nm": 10}, "mean_interband_ε2_from_800_to_2500_nm": 14}, "ground_state": {"method": "r²SCAN", "program": "dft", "energy_above_hull_meV_per_atom": 10, "magnetic_order": "none"}, "notes_on_the_results": {"notes": ["The free electrons' plasma energy is 4.67 eV (4.5 across c and 5.0 along c). The mean ε₁ first rises through zero at 1.99 eV, but with an ε₂ of 10 that is too damped to count as a plasmon. The lowest zero that is sharp, or has little loss, is the plasmon at 13.13 eV.", "Up to 8 eV, the mean ε₂ of the transitions between bands has a local peak of 13 at 1.7 eV. It is already over 1 at 0.3 eV, the lowest energy that is looked at, so no onset is given. A clear window, in which it stays under 1 just above the plasmon, is looked for only where the plasmon lies under 5 eV.", "At 633 nm, by axis, ε is −0.64 + 11i across c and 0.30 + 10i along c. Depending on the polarisation, it reflects 45% across c and 42% along c, a contrast of 3 points.", "The absorption of a small sphere of it in water has no strong, clear peak between 0.5 and 5 eV, but rises to 51 μm² per μm³ by 5 eV. The sphere's plasmon needs ε₁ near −3.5 and a small ε₂.", "From 4.56 eV to 4.92 eV, ε₁ is negative for one polarisation and positive for another, and that is the widest of several such stretches. But to count as hyperbolic it has to be larger in size than ε₂ in both, and no such range is 0.05 eV wide. Within that stretch it comes nearest at 4.80 eV, where ε is 1.0 + 9.2i across c and −0.61 + 7.3i along c."]}, "run_times": {"this_property": ["r²SCAN single point with independent-particle optics (4 atoms, 800 k-points, 200-point k-mesh for the optics, 60 bands, k·p interpolation between the k-points): 33 s on 4 vCPUs (Intel Xeon)."]}}